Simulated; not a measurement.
{"material": "amorphous SiO₂/largely crystalline HfO₂ with an oxide layer of 75% Lu and 25% Zr", "family": "dipole layers between amorphous silica and largely crystalline hafnia", "design": {"dopant": "Lu", "codopant": "Zr", "share": 25}, "added_cations_1e14_per_cm2": {"Lu": 5.44, "Zr": 1.81}, "method": "Learned potentials made this structure. NEP89 quenched the two films, and PET-MAD relaxed them, and then, with every mass set to 25 u, melted the middle of the stack at 5000 K, held it at 3200 K for 4.5 ps, cooled it to 1400 K in 9 ps and then to 100 K, and relaxed it. r²SCAN at 500 eV (PAW, Γ point, dipole correction) then relaxed it for up to 12 steps, towards 0.12 eV/Å. Atoms tagged 0 stayed where the potentials put them, and those tagged 2 moved as one body. The undoped stacks' and crystalline oxides' values were calculated beforehand in the DFT code, with the same PAW files. A threshold shift is the vacuum step of a blank, which is the same stack with a layer of HfO₂, less this stack's.", "check_against_measurements": "This method missed its check: for six elements, differences between mean shifts were 0.32 V off, where 0.25 was allowed and predicting no change gives 0.44. That supports a large change's direction, and not its size. The other quantities are unchecked. No measured shift was compared for Lu. No measured shift was compared for Zr.", "limits": "There is no silicon channel, gate metal or fixed charge, and the layer was put at the interface by hand. The potentials have no explicit long-range electrostatics. PET-MAD's energies favour large dipoles more than r²SCAN's do, so it probably exaggerates differences between layers. The slab's free faces can set its gap. The melt's height is fixed by an assumed volume for each oxide, which the added thickness mostly repeats.", "note": "This is one small glass. Its step scatters from glass to glass by 0.6 to 1.2 V, depending on the layer, so only the mean of many is a prediction. A state's shares are as the DFT code divides it among the atoms, and another division would give other shares.", "zero_of_the_shifts": "The blank only adds HfO₂ to HfO₂, which should shift nothing, yet its vacuum step lies 0.26 ± 0.05 V from that of the stack with no layer, for an unknown cause. So the zero of these shifts is unsure by about that much, and those from the blank were mostly more negative than the measured ones. This layer's mean shift is negative from the blank and positive from the stack with no layer, so the calculation doesn't show which way it moves a threshold.", "threshold_shift_of_all_cells_V": {"mean": -0.255, "standard_error": 0.071, "cells": 127, "mean_from_the_stack_with_no_layer": 0.009}, "r2SCAN": {"vacuum_step_hafnia_less_silica_eV": -0.084, "slab_gap_eV": 3.088, "highest_filled_state_shares": {"Si": 0.0, "O": 0.93, "Hf": 0.02, "Lu": 0.04, "Zr": 0.01}, "lowest_empty_state_shares": {"Si": 0.43, "O": 0.56, "Hf": 0.0, "Lu": 0.01, "Zr": 0.0}, "threshold_shift_V": -0.877, "largest_force_left_eV_per_angstrom": 0.109, "dopants": {"Lu": {"effective_coordination_number": 4.96, "oxygen_bond_angstrom": 2.212, "share_of_its_oxygens_on_Si": 0.42, "share_of_its_oxygens_on_Hf": 0.67}, "Zr": {"effective_coordination_number": 5.28, "oxygen_bond_angstrom": 2.075, "share_of_its_oxygens_on_Si": 0.2, "share_of_its_oxygens_on_Hf": 0.8}}, "Si_O_Si_bridges": 40, "oxygens_on_one_Si": 15, "O_O_bonds": 0}, "structure_from_the_learned_potentials": {"cell_angstrom": [10.5, 10.5, 29.0], "elements": "Si O Si O O Si Si O Si O O O O Si O Si O O O O Si O Si O O Si Si Si O O O O Si O O Si O O O Si O O O Si O Si O O O O O O O Si Si O O O O O O O Si Si Si O Si O O Si O O Hf Hf Hf Hf Hf O O O Hf Hf O Hf Hf O O O O O O Hf O O O O O O Hf Hf O Hf O O O O O O Hf O O O Hf O Hf O Hf Hf O O O O O Hf O Hf O O O O O Hf Hf O Hf Hf O O O O O O O O Lu Lu Lu Lu Lu O O O O O Lu Zr O O O O O O O O Zr", "tags": "111100101001000000000101111000010101001010100010101100110001111111110011222122222111221121121212111112121112121222121121221212121221122121112122111111111111111111111", "positions_angstrom": [[7.185, 4.812, 8.972], [5.83, 2.461, 11.545], [0.751, 1.3, 11.555], [7.285, 0.827, 13.043], [0.617, 8.298, 5.687], [5.634, 7.336, 8.368], [5.679, 4.105, 11.291], [6.863, 6.361, 8.817], [9.781, 8.198, 11.5], [8.092, 10.269, 7.764], [0.619, 5.64, 5.823], [4.818, 7.882, 9.601], [3.835, 1.949, 5.197], [0.667, 4.243, 6.653], [4.625, 6.351, 7.542], [8.202, 0.136, 6.169], [4.425, 3.103, 7.438], [7.179, 9.641, 5.357], [0.771, 4.534, 8.251], [8.822, 2.155, 8.398], [4.677, 1.736, 8.277], [5.884, 4.196, 9.69], [8.435, 2.931, 7.031], [2.586, 9.336, 9.754], [6.932, 4.945, 11.985], [3.998, 7.734, 13.379], [4.71, 1.29, 11.069], [1.352, 7.004, 6.283], [7.817, 1.752, 6.046], [5.42, 7.312, 5.196], [9.778, 3.491, 6.331], [0.024, 8.631, 10.082], [3.579, 0.453, 5.84], [9.482, 4.704, 12.478], [2.006, 3.444, 6.22], [4.038, 9.006, 10.446], [9.753, 10.49, 5.689], [1.272, 7.04, 7.916], [9.078, 0.754, 16.782], [5.799, 8.831, 5.762], [5.032, 10.299, 10.485], [2.869, 7.014, 5.734], [4.125, 1.014, 12.538], [7.788, 0.97, 8.812], [6.238, 1.427, 8.601], [0.658, 9.84, 6.185], [8.509, 4.719, 9.919], [2.009, 0.063, 5.63], [1.583, 5.866, 10.475], [0.725, 9.852, 7.794], [7.96, 0.614, 10.36], [8.915, 9.44, 12.057], [3.978, 0.544, 7.418], [3.627, 3.347, 6.043], [0.588, 6.056, 16.427], [1.471, 0.18, 12.402], [5.976, 8.555, 7.355], [4.214, 4.76, 5.444], [7.401, 4.099, 7.554], [3.984, 8.356, 11.893], [0.354, 7.732, 12.584], [3.968, 1.94, 9.755], [8.46, 5.348, 11.44], [1.196, 5.871, 9.0], [8.362, 0.458, 11.946], [1.232, 2.824, 11.857], [1.029, 9.757, 9.417], [8.731, 6.948, 11.277], [4.566, 9.791, 5.279], [4.319, 6.324, 5.939], [0.687, 0.742, 10.006], [4.283, 4.535, 11.871], [6.712, 4.316, 22.273], [9.3, 2.562, 23.371], [4.049, 9.565, 23.364], [2.037, 3.084, 15.93], [9.302, 9.562, 23.369], [8.153, 0.816, 23.797], [5.303, 6.063, 21.788], [2.582, 6.064, 21.984], [1.466, 4.315, 22.275], [4.67, 6.583, 19.844], [3.719, 3.528, 17.11], [0.155, 2.466, 19.472], [9.299, 6.061, 23.371], [5.343, 4.318, 23.748], [3.742, 8.334, 19.598], [0.987, 4.27, 20.106], [0.093, 7.817, 23.737], [6.359, 4.616, 15.902], [3.17, 5.987, 18.653], [1.466, 7.816, 22.267], [8.736, 6.356, 19.604], [8.152, 4.315, 23.799], [9.368, 0.821, 19.618], [0.092, 4.311, 23.745], [8.861, 9.01, 18.69], [1.277, 0.782, 20.186], [2.457, 7.808, 17.987], [1.284, 7.833, 14.312], [2.666, 0.988, 16.288], [6.715, 7.81, 22.269], [8.44, 5.596, 17.144], [2.579, 2.567, 21.987], [6.676, 0.618, 20.115], [4.209, 0.608, 18.581], [0.802, 4.522, 16.719], [0.054, 2.557, 21.789], [4.535, 1.641, 16.974], [7.833, 6.061, 21.977], [2.03, 6.812, 16.042], [5.3, 2.573, 21.788], [6.716, 0.815, 22.269], [2.579, 9.566, 21.976], [0.085, 9.674, 19.685], [5.342, 0.817, 23.736], [7.84, 0.483, 18.337], [5.24, 9.81, 19.611], [8.153, 7.808, 23.797], [0.953, 2.148, 17.672], [7.828, 2.567, 21.982], [2.902, 7.819, 23.794], [5.901, 5.925, 18.461], [4.05, 2.567, 23.374], [6.394, 9.506, 17.939], [1.463, 0.815, 22.27], [8.984, 3.254, 18.659], [2.902, 0.814, 23.795], [1.33, 4.218, 14.168], [0.051, 9.566, 21.784], [5.343, 7.816, 23.74], [7.618, 7.372, 18.303], [7.983, 3.606, 16.975], [2.902, 4.318, 23.804], [4.051, 6.066, 23.373], [0.093, 6.023, 19.683], [5.302, 9.561, 21.781], [6.614, 2.06, 17.407], [2.826, 6.584, 13.386], [7.245, 7.671, 16.257], [0.058, 6.06, 21.79], [1.214, 9.517, 17.97], [0.093, 0.81, 23.743], [7.825, 9.562, 21.987], [2.644, 0.506, 14.108], [7.903, 6.027, 15.185], [5.542, 8.86, 15.804], [4.603, 5.494, 16.816], [5.594, 1.897, 13.845], [1.089, 7.789, 20.121], [6.345, 7.873, 20.074], [0.458, 6.84, 17.855], [5.394, 7.437, 14.109], [9.665, 1.501, 12.161], [2.28, 4.754, 12.285], [10.193, 3.194, 13.692], [4.187, 7.794, 16.957], [5.259, 0.485, 15.395], [3.234, 8.881, 14.298], [10.183, 6.63, 15.189], [8.823, 3.627, 15.124], [0.863, 9.586, 15.064], [3.675, 2.624, 14.64], [0.722, 1.797, 14.859], [0.524, 0.427, 16.555]]}, "structure_after_r2SCAN": {"cell_angstrom": [10.5, 10.5, 29.0], "elements": "Si O Si O O Si Si O Si O O O O Si O Si O O O O Si O Si O O Si Si Si O O O O Si O O Si O O O Si O O O Si O Si O O O O O O O Si Si O O O O O O O Si Si Si O Si O O Si O O Hf Hf Hf Hf Hf O O O Hf Hf O Hf Hf O O O O O O Hf O O O O O O Hf Hf O Hf O O O O O O Hf O O O Hf O Hf O Hf Hf O O O O O Hf O Hf O O O O O Hf Hf O Hf Hf O O O O O O O O Lu Lu Lu Lu Lu O O O O O Lu Zr O O O O O O O O Zr", "tags": "111100101001000000000101111000010101001010100010101100110001111111110011222122222111221121121212111112121112121222121121221212121221122121112122111111111111111111111", "positions_angstrom": [[7.142, 4.802, 8.967], [5.842, 2.434, 11.51], [0.679, 1.218, 11.545], [7.157, 0.785, 13.021], [0.617, 8.298, 5.687], [5.634, 7.336, 8.368], [5.669, 4.072, 11.303], [6.863, 6.361, 8.817], [9.709, 8.165, 11.45], [8.092, 10.269, 7.764], [0.619, 5.64, 5.823], [4.812, 7.894, 9.585], [3.835, 1.949, 5.197], [0.667, 4.243, 6.653], [4.625, 6.351, 7.542], [8.202, 0.136, 6.169], [4.425, 3.103, 7.438], [7.179, 9.641, 5.357], [0.771, 4.534, 8.251], [8.822, 2.155, 8.398], [4.677, 1.736, 8.277], [5.83, 4.221, 9.695], [8.435, 2.931, 7.031], [2.54, 9.29, 9.744], [6.929, 4.921, 11.988], [3.912, 7.579, 13.324], [4.682, 1.286, 11.079], [1.352, 7.004, 6.283], [7.817, 1.752, 6.046], [5.42, 7.312, 5.196], [9.778, 3.491, 6.331], [-0.048, 8.601, 10.037], [3.579, 0.453, 5.84], [9.517, 4.647, 12.349], [2.006, 3.444, 6.22], [3.986, 8.972, 10.446], [9.753, 10.49, 5.689], [1.272, 7.04, 7.916], [8.782, 0.435, 16.642], [5.799, 8.831, 5.762], [4.968, 10.269, 10.545], [2.869, 7.014, 5.734], [4.037, 1.1, 12.525], [7.788, 0.97, 8.812], [6.238, 1.427, 8.601], [0.658, 9.84, 6.185], [8.465, 4.668, 9.892], [2.009, 0.063, 5.63], [1.691, 5.801, 10.462], [0.725, 9.852, 7.794], [7.917, 0.568, 10.349], [8.817, 9.374, 12.047], [3.978, 0.544, 7.418], [3.627, 3.347, 6.043], [0.203, 5.89, 16.269], [1.414, 0.09, 12.364], [5.976, 8.555, 7.355], [4.214, 4.76, 5.444], [7.401, 4.099, 7.554], [3.911, 8.24, 11.857], [0.308, 7.669, 12.488], [3.961, 1.922, 9.744], [8.447, 5.312, 11.398], [1.252, 5.854, 9.002], [8.256, 0.398, 11.951], [1.162, 2.732, 11.801], [0.985, 9.722, 9.414], [8.668, 6.912, 11.221], [4.566, 9.791, 5.279], [4.319, 6.324, 5.939], [0.614, 0.697, 9.989], [4.285, 4.455, 11.943], [6.313, 4.179, 22.121], [8.901, 2.426, 23.22], [3.65, 9.428, 23.212], [1.711, 2.979, 15.875], [8.903, 9.426, 23.217], [7.754, 0.68, 23.645], [4.904, 5.927, 21.636], [2.182, 5.928, 21.832], [1.067, 4.179, 22.123], [4.309, 6.468, 19.687], [3.356, 3.436, 17.091], [-0.221, 2.297, 19.323], [8.9, 5.925, 23.219], [4.944, 4.182, 23.596], [3.376, 8.223, 19.443], [0.589, 4.11, 19.946], [-0.306, 7.681, 23.586], [5.943, 4.503, 15.612], [2.768, 5.86, 18.571], [1.067, 7.68, 22.116], [8.377, 6.095, 19.418], [7.752, 4.179, 23.647], [8.977, 0.683, 19.507], [-0.307, 4.174, 23.593], [8.418, 8.864, 18.614], [0.879, 0.633, 20.031], [2.072, 7.665, 17.882], [1.138, 7.654, 14.253], [2.397, 0.904, 16.209], [6.316, 7.674, 22.117], [8.022, 5.506, 16.902], [2.18, 2.431, 21.836], [6.31, 0.504, 19.972], [3.808, 0.631, 18.592], [0.283, 4.334, 16.566], [-0.345, 2.421, 21.637], [4.204, 1.579, 16.959], [7.434, 5.925, 21.826], [1.739, 6.514, 15.954], [4.901, 2.437, 21.636], [6.317, 0.679, 22.118], [2.18, 9.43, 21.824], [-0.326, 9.528, 19.54], [4.943, 0.68, 23.584], [7.486, 0.411, 18.179], [4.847, 9.74, 19.47], [7.754, 7.672, 23.645], [0.607, 1.977, 17.537], [7.429, 2.431, 21.831], [2.503, 7.683, 23.643], [5.514, 5.789, 18.277], [3.65, 2.43, 23.222], [5.927, 9.562, 17.752], [1.064, 0.679, 22.118], [8.618, 3.01, 18.384], [2.503, 0.677, 23.643], [1.115, 4.125, 14.13], [-0.348, 9.43, 21.632], [4.944, 7.679, 23.588], [7.273, 7.187, 18.198], [7.654, 3.548, 16.742], [2.503, 4.182, 23.653], [3.652, 5.93, 23.222], [-0.252, 5.87, 19.537], [4.903, 9.425, 21.629], [6.287, 1.999, 17.185], [2.732, 6.452, 13.369], [6.888, 7.646, 16.199], [-0.341, 5.924, 21.639], [0.835, 9.366, 17.845], [-0.306, 0.674, 23.591], [7.426, 9.426, 21.835], [2.606, 0.398, 14.084], [7.324, 6.071, 14.949], [5.174, 8.816, 15.759], [4.202, 5.382, 16.644], [5.467, 1.985, 13.932], [0.709, 7.653, 19.963], [5.981, 7.745, 19.898], [0.079, 6.692, 17.693], [5.319, 7.218, 14.035], [9.583, 1.415, 12.147], [2.227, 4.564, 12.316], [9.964, 3.097, 13.62], [3.812, 7.67, 16.847], [4.899, 0.441, 15.274], [3.222, 8.742, 14.268], [9.898, 6.56, 15.015], [8.428, 3.412, 14.872], [0.798, 9.419, 14.967], [3.43, 2.619, 14.609], [0.454, 1.686, 14.766], [0.234, 0.267, 16.398]]}, "run_times": ["melt and quench of 2 cells with the learned potential PET-MAD, 64 runs (165 atoms): 2,137 to 4,841 s each on 4 vCPUs (AMD EPYC, Intel Xeon).", "r²SCAN relaxation, 127 runs (165 atoms): 140 to 736 s each on 16 vCPUs (AMD EPYC, Intel Xeon).", "HSE06 single point, 4 runs (165 atoms): 404 to 910 s each on 16 vCPUs (AMD EPYC, Intel Xeon)."]}